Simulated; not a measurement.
{"formula": "Ti2O3", "space_group": "Immm", "property": "band gap", "method": {"name": "HSE06, without phonons or spin–orbit coupling", "program": "dft", "known_error": "In our tests on seven magnetic oxides of Ti or V, HSE06's gap was 0.9 to 2.2 eV wider than the measured one."}, "notes": ["Whether the gap is direct is judged in the zone of the magnetic cell, which is 4 times as large as the crystal's primitive cell and folds its bands.", "HSE06 can hold up moments and open a false gap in a compound that is really a metal, as many with one d electron or a mixed valence are.", "The remaining notes are on the crystal's structure and ground state.", "r²SCAN+U can choose the wrong magnetic order, or give one to a crystal that really has none.", "A U can give moments to a compound with one d electron that really has none, as it does the metal SrVO₃, and VO₂, whose ions really pair."], "values": {"band_gap_eV": 1.54, "gap_type": "indirect", "least_direct_gap_eV": 1.6, "sizes_of_the_largest_moments_within_atomic_spheres_μB": {"Ti": 0.64}}, "measured": ["Measured on Ti2O3 (R-3c): band gap 0.1 eV.", "Measured on Ti2O3 (corundum, R-3c): band gap 0.1 eV (approximate, low-temperature insulating phase)."], "structure": {"cell": {"a": 3.062, "b": 3.835, "c": 9.599}, "sites": [["Ti", "4i", 0, 0, 0.147], ["O", "2b", 0, 0.5, 0.5], ["O", "4j", 0.5, 0, 0.3042]], "relaxed_in": "r²SCAN+U (U = 1.4 eV on Ti)", "starting_structure": "a calculated one from the Open Quantum Materials Database"}, "ground_state": {"method": "r²SCAN+U", "program": "dft", "energy_above_hull_meV_per_atom": 0, "band_gap_eV": 0.71, "magnetic_order": "antiferromagnetic"}, "run_times": {"this_property": ["HSE06 single point with band energies (20 atoms, 54 k-points, bands at 7 k-points, spin-polarised): 53 s on 16 vCPUs (AMD EPYC)."]}}